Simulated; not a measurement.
{"step": "Si2H6* → 2 SiH3*", "covered_by": "(Cp)*, 6 in the cell, or 3.6 a nm²", "abbreviations": {"Cp": "cyclopentadienyl, C5H5"}, "face": "tetragonal MoSi₂(112)", "about": "Part of a network of reactions for the thermal atomic layer deposition of MoSi2 on itself. The slab was cut from the crystal at rev-vdW-DF2's lattice (a = 3.215, c = 7.867 Å), and is 8.3 Å thick, with its lowest 57% of atoms held and Si outermost. In rev-vdW-DF2 it had the lowest surface energy of 19 endings of 9 low-index faces that aren't polar, each in its smallest cell, at chemical potentials midway between those of the film's equilibria with its two neighbouring solids. In rev-vdW-DF2's tests of this slab with Cl, CO and an adatom, a finer k-mesh than the energies' moved an energy of adsorption by up to 0.02 eV (1.8%), a wider cell (where the site was the same) by 0.03 eV (2.3%), and more held layers by 0.09 eV (7.4%), where the percentages are of those energies' mean size. Its outer atoms shift off their symmetric places, in patterns that lie within 0.02 eV a cell of one another. The film is taken to be this form of the crystal, though it may grow in another, or be amorphous.", "method": "Plane-wave PAW DFT in our DFT code. rev-vdW-DF2 made the structures and vibrations, from starts that learned potentials proposed, and r²SCAN+rVV10, optB88-vdW and RPBE are single points on those structures. optB88-vdW is close kin to rev-vdW-DF2, so their agreement shows little. RPBE has no dispersion, so it binds large fragments too weakly, to the slab and to each other. A star marks what is adsorbed. Energies are electronic, with no zero-point energy unless they say so. PET-MAD ran with D3 dispersion. The slab is Mo32Si80, with its lowest 64 atoms held, in a cell of 1.65 nm² by 27.5 Å, with a dipole correction. Its k-mesh is 2×2 shifted for structures and 2×2 shifted for energies, which are extrapolated from a Gaussian smearing of 0.2 eV. Each energy had a search for lower electronic states. rev-vdW-DF2's also tested for a magnet, and the other methods have spin only where it found one. In a bond or a structure the slab's atoms are marked (s) and the layer's (l), and z is from the slab's highest atom under the layer alone. Atoms count as bonded within 1.22 times the sum of their covalent radii plus 0.1 Å, and hollows of different stacking aren't told apart. Wavenumbers are with the slab held still, so by the reduced mass the stretch of a bond to one of its atoms is too low, by up to about half where that atom is much the lighter. The layer is held still too, so the stretch of a heavy atom's bond to one of its light atoms can be several times too low. The layer's copies are spectators, and whatever the equation names is added to them. Every structure has that same count, which stay whole on the slab but are arranged anew, and its energy is taken against the layer alone, as its own search arranged it, which needn't be the lowest way. What is added can squeeze the spectators into the rest of a small cell, which can cost more than on a wide face at this coverage. Only a metal atom that is added, bare or in a complex, may bond to spectators, and not if one of its ligands is their like. Any other bond to one counts as another species, and so as another step. Whether such a layer would form, or last at a process's temperature, isn't tested here. Each reactant and product is at its lowest found, in a cell of its own with the whole layer. But Si2H6* was sought by landing the free molecule, so a lower form may lie behind a barrier. A path may pass through such a form, and the values still count from the given one.", "the_layer_alone_in_rev-vdW-DF2": {"copies_by_their_bonds": {"C to 1 Si": 6}}, "search": "The learned potential PET-MAD began 18 scans and 40 guesses with the bonds half made, tried tops in 112 further arrangements of the spectators, and refined the lowest. DFT tried 1 of its lowest paths, and a lower one may exist. Moves between sites, of the spectators too, are taken to be faster than the step.", "known_errors": ["Against 15 barriers of small molecules on Ru, Rh, Ir and NiAl, derived from measurements (three are those of functionals that match molecular beams, one of them RPBE), the mean absolute error was 0.41 eV (46% of the mean size) in rev-vdW-DF2, 0.50 (55%) in r²SCAN+rVV10, 0.35 (39%) in optB88-vdW and 0.16 (18%) in RPBE. On average rev-vdW-DF2 put the 7 from the gas 0.56 eV (77%) too low, the 5 splittings on the surface 0.29 eV (31%) too low and the 3 recombinations 0.28 eV (22%) too high. In rev-vdW-DF2, 29 differences between them of over 0.2 eV (0.87 on average) were 58% off, and 86% had the right sign. So rev-vdW-DF2 missed our pass mark (0.2 eV and 25%, with differences under 50% off and 85% right in sign). RPBE met it. Trends between faces are barely tested. No measured case had a halogen, a precursor or a large ligand, or was on Mo or a silicide.", "That check is of clean faces. Among spectators only two values were checked, water's binding among O on Ru and CO's barrier to burning among O on Rh (with 0.44 of a layer, against the measured 0.5), and the mean absolute error was 0.18 eV (20% of the mean size) in rev-vdW-DF2, 0.33 (37%) in r²SCAN+rVV10, 0.18 (21%) in optB88-vdW and 0.27 (30%) in RPBE. These are too few for a pass.", "A lower arrangement may exist. A fragment that is no step's reactant has seldom had such a start.", "Of 161 random states and tops on covered faces, a search twice as long from another seed found one lower by over 0.1 eV for 29 (18%), by 1.12 eV at most, and only a higher one for 25. It found one for 1 of the 2 that had none.", "In 14 random cases with no spin in the narrower cells, VASP's r²SCAN+rVV10 gave the saddles' heights over their two ends within 0.008 eV of this program's on average (1.0% of their mean size), and 0.04 eV at worst."], "outcome": "The top is a saddle that was converged on DFT's forces, with a negative curvature along its mode. DFT relaxations from its two sides gave the structures before and after it. Those could stop at 0.05 eV/Å, so either may be a shelf and no true minimum.", "top_above_the_reactants_eV": {"covered": {"rev-vdW-DF2": 1.61, "r²SCAN+rVV10": 1.58, "optB88-vdW": 1.67, "RPBE": 2.52, "range": "0.94 eV, 51% of their mean size (0.09 eV without RPBE)"}, "clean": {"rev-vdW-DF2": 0.57, "r²SCAN+rVV10": 0.52, "optB88-vdW": 0.67, "RPBE": 0.73}}, "top_above_the_free_molecule_eV": {"covered": {"rev-vdW-DF2": 1.29, "r²SCAN+rVV10": 1.25, "optB88-vdW": 1.23, "RPBE": 2.78, "range": "1.55 eV, 95% of their mean size (0.06 eV without RPBE)", "signs": "agree"}, "clean": {"rev-vdW-DF2": 0.18, "r²SCAN+rVV10": 0.14, "optB88-vdW": 0.2, "RPBE": 0.94}}, "top_above_the_products_eV": {"covered": {"rev-vdW-DF2": 1.86, "r²SCAN+rVV10": 2.17, "optB88-vdW": 1.68, "RPBE": 1.93, "range": "0.49 eV, 26% of their mean size (0.49 eV without RPBE)"}, "clean": {"rev-vdW-DF2": 1.86, "r²SCAN+rVV10": 1.97, "optB88-vdW": 1.94, "RPBE": 2.08}}, "reaction_energy_eV": {"covered": {"rev-vdW-DF2": -0.25, "r²SCAN+rVV10": -0.59, "optB88-vdW": 0.0, "RPBE": 0.59, "range": "1.18 eV, 330% of their mean size (0.59 eV without RPBE)", "signs": "differ, but only by RPBE's"}, "clean": {"rev-vdW-DF2": -1.29, "r²SCAN+rVV10": -1.45, "optB88-vdW": -1.28, "RPBE": -1.35}}, "rise_of_the_top_from_the_clean_face_eV": {"rev-vdW-DF2": 1.11, "r²SCAN+rVV10": 1.1, "optB88-vdW": 1.02, "RPBE": 1.83, "range": "0.81 eV, 64% of their mean size (0.09 eV without RPBE)", "signs": "agree"}, "rates": {"about": "By transition-state theory, at kT/h over the highest in free energy of the top and the two sides, with no tunnelling, diffusion or count of equivalent paths. Where two fragments meet, a constant is per site, and is to be multiplied by both coverages. The adsorbate's atoms vibrate harmonically on a rigid slab, with imaginary modes and those under 50 cm⁻¹ raised to that, which understates the entropy of what is loosely bound. They leave out the layer's own vibrations and the entropy of its arrangements.", "°C": [200, 300, 400], "forward": {"rev-vdW-DF2_zero_point_change_to_the_top_eV": -0.03, "rev-vdW-DF2_prefactor_over_the_top_at_300_°C_per_s": "1.8e+11", "log10_rate_constant_per_s": {"rev-vdW-DF2": [-5.6, -2.7, -0.6], "r²SCAN+rVV10": [-5.3, -2.4, -0.4], "optB88-vdW": [-6.3, -3.2, -1.1], "RPBE": [-15.3, -10.7, -7.4], "range": [10.0, 8.3, 7.0], "range_without_RPBE": [1.0, 0.8, 0.7]}}, "backward": {"rev-vdW-DF2_zero_point_change_to_the_top_eV": -0.02, "rev-vdW-DF2_prefactor_over_the_top_at_300_°C_per_s": "1.0e+14", "log10_rate_constant_per_s": {"rev-vdW-DF2": [-5.7, -2.2, 0.3], "r²SCAN+rVV10": [-9.0, -4.9, -2.0], "optB88-vdW": [-3.8, -0.6, 1.7], "RPBE": [-6.5, -2.9, -0.3], "range": [5.2, 4.3, 3.7], "range_without_RPBE": [5.2, 4.3, 3.7]}}, "from_the_gas": {"about": "Of an ideal gas that is trapped at every collision, and then either leaves or takes this step, on 15 sites a nm². It assumes a free way to where the path begins, which may be a ready hole in the layer, so the real chance may be orders of magnitude lower.", "collisions_per_site_and_s_at_10_Pa": [10000.0, 9300.0, 8600.0], "log10_chance_per_collision_if_the_way_in_is_free": {"rev-vdW-DF2": [-18.0, -15.4, -13.6], "r²SCAN+rVV10": [-17.5, -15.1, -13.3], "optB88-vdW": [-17.3, -14.9, -13.1], "RPBE": [-33.8, -28.5, -24.7], "range": [16.5, 13.6, 11.6], "range_without_RPBE": [0.7, 0.5, 0.5]}}}, "in_rev-vdW-DF2": {"apart": {"Si2H6*": "it lies clear of the slab", "SiH3*": "Si to 1 Mo and 1 Si; H to 1 Si"}, "along_the_path": {"before": {"eV_against_the_top_on_the_structures_mesh": -1.03, "parting_Si1–Si5_Å": 2.35, "bonded": "it lies clear of the slab"}, "top": {"eV_against_the_top_on_the_structures_mesh": 0.0, "parting_Si1–Si5_Å": 2.72, "bonded": "Si to 1 Si (×2)"}, "after": {"eV_against_the_top_on_the_structures_mesh": -0.78, "parting_Si1–Si5_Å": 3.57, "bonded": "Si to 2 Si; Si to 1 Si"}}, "at_the_top": {"bonds_to_the_slab_Å": {"Si1–Si(s)": [2.9], "Si5–Si(s)": [2.51]}, "own_bonds_Å": {"Si1–H2": 1.5, "Si1–H3": 1.49, "Si1–H4": 1.51, "Si1–Si5": 2.72, "Si5–H6": 1.49, "Si5–H7": 1.5, "Si5–H8": 1.5}, "bader_charge_e": -0.03, "bader_charges_e": {"Si1": 1.9, "H2": -0.63, "H3": -0.64, "H4": -0.65, "Si5": 1.9, "H6": -0.64, "H7": -0.63, "H8": -0.63}, "work_function_eV": {"the_layer_alone": 4.54, "with_it": 4.56}, "wavenumbers_cm-1": "187i 82 91 133 137 168 223 259 429 446 509 543 747 831 842 872 931 938 2050 2082 2092 2135 2163 2166", "to_the_nearest_spectators_Å": ["H3–H(l) 1.97", "Si1–H(l) 2.62", "Si5–H(l) 2.85"], "structure_Å": "Si1 0.00 0.00 2.23; H2 0.02 -0.17 3.72; H3 -1.19 -0.70 1.68; H4 -0.11 1.49 2.04; Si5 2.03 -1.80 2.29; H6 3.22 -0.99 2.67; H7 2.49 -3.13 1.75; H8 1.31 -2.18 3.55; Si(s) 1.36 -1.19 -0.04; H(l) -2.94 -0.74 2.59; H(l) 2.34 1.17 2.02; H(l) 4.64 -2.80 2.88"}}, "notes": ["Some of the clean face's values are from a cell of another width.", "In RPBE the reactant lies above the free molecule at this structure, so barriers and rates from that state mean little there."], "run_times": ["a search for a fragment's layers with the learned potential PET-MAD (212 atoms): 7,600 s on 16 vCPUs (AMD EPYC).", "anneals by molecular dynamics, and relaxations with a learned potential, and not DFT (172 atoms): 122 s on one shared H100.", "relaxations with a learned potential, and not DFT (172 atoms): 3 s on one shared H100.", "rev-vdW-DF2 relaxation of a slab in our DFT code, 5 runs (172 atoms): 399 to 617 s each on 16 vCPUs (AMD EPYC, Intel Xeon).", "rev-vdW-DF2 single point on a slab in our DFT code, with a search for lower electronic states, 3 runs (172 to 180 atoms): 104 to 389 s each on 16 vCPUs (AMD EPYC, Intel Xeon).", "a search for a fragment's poses with the learned potential PET-MAD (120 atoms): 468 s on 16 vCPUs (Intel Xeon).", "a search for a step's saddles with the learned potential PET-MAD, 2 runs (120 to 180 atoms): 2,356 to 6,014 s each on 16 vCPUs (Intel Xeon).", "a search for a fragment's poses among spectators with the learned potential PET-MAD (180 atoms): 1,673 s on 16 vCPUs (Intel Xeon).", "rev-vdW-DF2 search for a saddle and its ends in our DFT code, with the learned potential PET-MAD choosing the steps (180 atoms): 754 s on 16 vCPUs (AMD EPYC).", "r²SCAN+rVV10 single point on a slab in our DFT code, with a search for lower electronic states, 2 runs (172 to 180 atoms): 122 to 201 s each on 16 vCPUs (AMD EPYC).", "optB88-vdW single point on a slab in our DFT code, with a search for lower electronic states, 2 runs (172 to 180 atoms): 65 to 70 s each on 16 vCPUs (AMD EPYC).", "RPBE single point on a slab in our DFT code, with a search for lower electronic states, 2 runs (172 to 180 atoms): 58 to 59 s each on 16 vCPUs (AMD EPYC, Intel Xeon).", "rev-vdW-DF2 force constants of an adsorbate by finite differences in our DFT code, 2 runs (180 atoms): 456 to 1,158 s each on 16 vCPUs (AMD EPYC, Intel Xeon)."]}